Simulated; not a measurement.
{"formula": "CaSiF6", "space_group": "Fm-3m", "property": "effective masses", "method": {"name": "r²SCAN without spin–orbit coupling or phonons, as the bare bands' conductivity masses, averaged over each edge's carriers at 300 K", "program": "The DFT code and BoltzTraP2 26.3.1", "known_error": "We have no test on bands as narrow as its holes', whose masses depend strongly on the functional, and whose real carriers often hop as small polarons, while in our tests the electrons' masses of 12 semiconductors were 8% off HSE06's."}, "notes": ["The distance to the next band is the least at one k-point, among the states within 0.1 eV of the edge.", "The remaining notes are on the crystal's structure and ground state.", "The gap of a halide in r²SCAN is typically 25 to 35% too narrow, by our tests."], "values": {"electron_mass_mₑ": 0.64, "electron_density_of_states_mass_mₑ": 0.64, "effective_density_of_conduction_states_at_300_K_per_cm3": 1.3e+19, "conduction_bottom_at": "Γ", "distance_to_the_next_conduction_band_eV": 1.62, "hole_mass_mₑ": 6.2, "hole_density_of_states_mass_mₑ": 23, "effective_density_of_valence_states_at_300_K_per_cm3": 2.8e+21, "valence_top_at": "Γ", "distance_to_the_next_valence_band_eV": 0.0}, "structure": {"cell": {"a": 7.866}, "sites": [["Ca", "4a", 0, 0, 0], ["Si", "4b", 0.5, 0.5, 0.5], ["F", "24e", 0.2851, 0, 0]], "relaxed_in": "r²SCAN", "starting_structure": "a calculated one, made by putting other elements into a structure from the Materials Project or the Crystallography Open Database and relaxing it with the learned potential PET-OMat"}, "ground_state": {"method": "r²SCAN", "program": "dft", "energy_above_hull_meV_per_atom": 0, "magnetic_order": "none"}, "notes_on_the_results": {"notes": ["Three bands meet at the valence top."]}, "run_times": {"this_property": ["r²SCAN single point with band energies, 4 runs (8 atoms, 4×4×4 k-mesh): from 5 s (bands at 1 k-point) to 13 s (bands at 125 k-points) on 4 vCPUs (AMD EPYC), summing to 34 s.", "r²SCAN single point with band energies, 2 runs (8 atoms, 4×4×4 k-mesh, bands at 320 k-points): 7 to 12 s each on 16 vCPUs (AMD EPYC).", "BoltzTraP2, band interpolation and Boltzmann transport (8 atoms, 4 bands, 207 irreducible k-points): 7 s on 4 vCPUs (AMD EPYC).", "Together these used 7.8 vCPU-minutes."]}}